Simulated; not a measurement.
{"formula": "SrMg2Al", "space_group": "Cmcm", "property": "plasma frequency and Fermi velocity", "method": {"name": "r²SCAN", "program": "The DFT code and BoltzTraP2 26.3.1", "known_error": "In our tests on 28 metals, its plasma frequencies missed the measured ones by 13% in the median and were mostly too high, most of all in the magnets Fe and FeSn, at 1.7 and 2.6 times the measured."}, "notes": ["BoltzTraP2 interpolated the bands from 1050 irreducible k-points. The sums over the Fermi surface are at 300 K, without spin–orbit coupling. The plasma frequency is Drude's, unscreened. All electrons are taken to have one mean free path λ, which isn't calculated. Correlations that make electrons heavier are left out."], "structure": {"cell": {"a": 4.732, "b": 11.712, "c": 7.943}, "sites": [["Sr", "4c", 0, 0.0693, 0.25], ["Mg", "8f", 0, 0.3529, 0.0581], ["Al", "4c", 0, 0.7841, 0.25]], "relaxed_in": "r²SCAN", "starting_structure": "a calculated one from the Alexandria database"}, "values": {"plasma_frequency_eV": 3.56, "rms_fermi_velocity_1e5_m_per_s": 5.32, "resistivity_times_mean_free_path_1e-16_ohm_m2": 22.1, "lowest_plasma_frequency_eV": 2.83, "highest_plasma_frequency_eV": 4.14, "resistivity_times_mean_free_path_along_best_axis_1e-16_ohm_m2": 17.8, "resistivity_times_mean_free_path_along_worst_axis_1e-16_ohm_m2": 32.6}, "ground_state": {"method": "r²SCAN", "program": "dft", "energy_above_hull_meV_per_atom": 25, "magnetic_order": "none"}, "notes_on_the_results": {"notes": ["The plasma frequency is 4.14 eV along a, 3.59 along b and 2.83 along c, with a root mean square of 3.56. On their own k-mesh, these sums have 0.47 states per eV and atom at the Fermi level.", "The resistivity times λ is 17.8 × 10⁻¹⁶ Ω m² along a, 20.4 along b and 32.6 along c, with a harmonic mean of 22.1."]}, "run_times": {"this_property": ["r²SCAN single point with band energies (8 atoms, 240 k-points, bands at 70 k-points): 16 s on 4 vCPUs (AMD EPYC).", "r²SCAN single point with band energies, 6 runs (8 atoms, 240 k-points): from 6 s (bands at 172 k-points) to 17 s (bands at 1,050 k-points) on 16 vCPUs, summing to 66 s.", "BoltzTraP2, band interpolation and Boltzmann transport, 4 runs (8 atoms, 4 bands): from 4 s (70 irreducible k-points) to 13 s (1,050 irreducible k-points) on 4 vCPUs (Intel Xeon), summing to 28 s.", "Together these used 21 vCPU-minutes."]}}